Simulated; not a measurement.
{"formula": "CsNiFe2Cl8", "space_group": "C2/m", "property": "a calculation that gave no result", "of": {"calculation": "a sum over the Fermi surface"}, "method": {"name": "a sum over the Fermi surface, for the crystal as relaxed in r²SCAN+U+rVV10 (U = 2.4 eV on Ni and 2.5 eV on Fe)", "program": "dft"}, "notes": ["The remaining notes are on the crystal's structure and ground state.", "r²SCAN+U+rVV10 can choose the wrong magnetic order, or give one to a crystal that really has none."], "caution": "The crystal's structure or ground state is in some doubt; see the notes after the results.", "structure": {"cell": {"a": 10.187, "b": 6.896, "c": 9.365, "beta": 101.57}, "sites": [["Cs", "2a", 0, 0, 0], ["Ni", "2c", 0, 0, 0.5], ["Fe", "4i", 0.3949, 0, 0.6955], ["Cl", "4i", 0.2322, 0, 0.4916], ["Cl", "4i", 0.327, 0, 0.9067], ["Cl", "8j", 0.0374, 0.2454, 0.6882]], "relaxed_in": "r²SCAN+U+rVV10 (U = 2.4 eV on Ni and 2.5 eV on Fe)", "starting_structure": "a calculated one from the Alexandria database"}, "ground_state": {"method": "r²SCAN+U+rVV10", "program": "dft", "energy_above_hull_meV_per_atom": 99, "magnetic_order": "ferrimagnetic", "kind_of_order_is_decided_in_this_method": false}, "notes_on_the_results": {"notes": ["The sums over the Fermi surface didn't settle. Its pockets are too small for the densest k-meshes that were used.", "The remaining notes are on the crystal's structure and ground state.", "The magnetic order is undecided, since the lowest states are too close to rank with confidence.", "The ground state's Fermi level lies about 0.1 eV above a gap of about 1.2 eV, with 1 electron between them for every 12 atoms, and about 0.1 eV below a gap of about 1.5 eV, with 1 hole between them for every 12 atoms.", "The crystal comes out as a metal with its U, which suits insulators: a U favours moments, and an order of charges or orbitals that would open a gap can be missed."]}, "run_times": {"this_calculation": ["r²SCAN+U+rVV10 single point with band energies, 29 runs (12 atoms, 288 k-points, spin-polarised): from 34 s (bands at 73 k-points) to 2.8 min (bands at 623 k-points) on 16 vCPUs (Intel Xeon), summing to 46 min.", "BoltzTraP2, band interpolation and Boltzmann transport, 4 runs (12 atoms, 2 bands): from 2 s (73 irreducible k-points) to 13 s (1,397 irreducible k-points) on 4 vCPUs (AMD EPYC), summing to 22 s.", "BoltzTraP2, band interpolation and Boltzmann transport, 2 runs (12 atoms, 2 bands): 30 s (3,737 irreducible k-points) and 6.2 min (10,890 irreducible k-points) on 32 vCPUs.", "Together these used 16 vCPU-hours."]}}